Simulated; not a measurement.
{"formula": "Ag9ZnAl2", "space_group": "P4/mmm", "property": "orbital make-up of the electronic states", "method": {"name": "r²SCAN, with Löwdin's projections of the states", "program": "our DFT code", "known_error": "In our tests on 61 crystals, our DFT code and VASP agreed within 0.05 eV on a centre and 1 point on a share nine times in ten, but another choice of orbitals often changes a share by 10 to 60% of itself, and typically moves a centre by 0.1 eV, or by 0.3 for an early metal's d and 0.7 for a metal's p."}, "notes": ["Our DFT code projects the states on free atoms' orbitals, made orthogonal by Löwdin's method, and our own script averages over energy, so counts and shares are approximate.", "A shell's centre is the mean energy of the middle 80% of its filled states, over all its element's atoms, and its marks are the means around their 10% and 90% points. Its count includes its share of the bonds, so a formally empty shell has one too.", "In our tests against measurement (in arXiv:1505.05245 and arXiv:2007.11150), r²SCAN put the d states of Zn and Cd 1.6 to 3.2 eV too high.", "Energies are from the Fermi level, and states are counted down to −12 eV, or −17 for Zn 3d and Al 3p. A shell may have gaps between its marks, so its centre is a mean and needn't be a level. Weight in a distant band can pull a mark far out, and the centre too.", "Densities of states are of both spins, and are converged to about 5%, except beside narrow peaks and in dips. Those at the Fermi level are averaged over about 0.1 eV, so beside a steep edge they take in its tail."], "caution": "Some of these results are doubtful; see the notes after them.", "values": {"filled_shells": {"Ag 4d": {"electrons_per_atom": 9.8, "centre_eV": -5.23, "lower_mark_eV": -6.6, "upper_mark_eV": -3.9}, "Zn 3d": {"electrons_per_atom": 10.0, "centre_eV": -7.73, "lower_mark_eV": -7.8, "upper_mark_eV": -7.0}, "Al 3p": {"electrons_per_atom": 2.6, "centre_eV": -3.51, "lower_mark_eV": -6.8, "upper_mark_eV": -0.5}}, "states_at_the_fermi_level_per_eV_per_atom": 0.28, "mean_states_per_eV_per_atom_in_ranges_from_the_fermi_level": {"−1.5 to 0 eV": 0.29, "−0.3 to 0 eV": 0.25, "0 to 0.3 eV": 0.28, "0 to 1.5 eV": 0.26}, "shares_at_the_fermi_level_percent": {"Al 3p": 36, "Ag 4d": 12, "the rest": 51}, "states_at_the_fermi_level_per_eV_per_atom_of_its_element": {"Ag 4d": 0.046, "Zn 3d": 0.004, "Al 3p": 0.6}}, "structure": {"cell": {"a": 4.049, "c": 12.152}, "sites": [["Ag", "1a", 0, 0, 0], ["Ag", "2e", 0, 0.5, 0.5], ["Ag", "2g", 0, 0, 0.3327], ["Ag", "4i", 0, 0.5, 0.1663], ["Zn", "1c", 0.5, 0.5, 0], ["Al", "2h", 0.5, 0.5, 0.333]], "relaxed_in": "r²SCAN", "starting_structure": "a calculated one from the Alexandria database"}, "ground_state": {"method": "r²SCAN", "program": "our DFT code", "energy_above_hull_meV_per_atom": 44, "magnetic_order": "none"}, "notes_on_the_results": {"notes": ["Within 1.5 eV of the Fermi level the density of states, per eV and atom and averaged over about 0.1 eV, is highest (0.34) at −0.65 eV. Within 1.5 eV of the Fermi level it is lowest (0.23) at the lower end of that range.", "The rest of the states lies in shells that aren't named, such as most elements' outer s, or in no orbital, as between the atoms. At the Fermi level it is so large that the named shells are a poor description. Most metals' empty p shells aren't projected on, so their neighbours' counts and shares take in part of that weight."]}, "run_times": {"this_property": ["Our DFT code, r²SCAN single point with density of states (12 atoms, 243 k-points, 1,536-point k-mesh for the density of states): 25 s on 16 vCPUs (Intel Xeon)."]}}